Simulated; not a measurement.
{"material": "amorphous Si₄₀Se₅₂Te₈", "nominal_atomic_percent": {"Se": 52.0, "Si": 40.0, "Te": 8.0}, "how_its_cells_were_made": "A learned potential (a NEP) cooled 6 melts of about 100 atoms (starting temperature 1200 K) at 0.7 K/ps, under 0.3 GPa, and another, PET-MAD, annealed them. VASP, in r²SCAN+rVV10 without spin, then relaxed each glass's atoms and volume at 0 K. The melts were cooled under a load, which was chosen to bring six trial glasses near their measured densities. So fast a quench leaves more disorder than a real glass has, and the composition may really crystallise or unmix.", "cell": "Number 1 of 6. One cell's values scatter about the glass's.", "atoms_in_the_cell": {"Se": 52, "Si": 40, "Te": 8}, "structure": {"method": "A learned potential's quench, last relaxed in r²SCAN+rVV10 by our DFT code.", "cubic_cell_side_angstrom": 14.411, "positions_angstrom": {"Se": [[6.69, 1.02, 4.1], [0.4, 13.5, 9.37], [7.73, 11.79, 11.93], [13.58, 11.59, 2.41], [8.34, 9.77, 3.82], [5.54, 3.02, 9.78], [4.22, 6.79, 0.71], [1.27, 8.23, 13.02], [12.16, 9.16, 0.43], [14.07, 10.07, 7.41], [9.6, 6.6, 2.04], [11.63, 8.69, 4.38], [11.07, 13.22, 10.89], [5.58, 7.41, 4.03], [3.52, 5.65, 11.05], [4.27, 10.88, 9.49], [14.4, 2.99, 5.73], [1.94, 1.72, 1.63], [5.08, 3.99, 6.25], [13.96, 5.78, 11.31], [2.62, 4.66, 3.43], [8.31, 2.9, 7.54], [3.2, 1.23, 5.02], [5.68, 10.19, 1.41], [5.72, 0.16, 7.44], [5.65, 10.46, 6.26], [0.95, 2.79, 9.22], [5.64, 8.55, 12.23], [12.16, 4.6, 8.36], [12.27, 0.91, 7.75], [11.04, 0.18, 14.37], [8.69, 11.79, 8.31], [7.23, 4.09, 2.26], [13.36, 4.08, 2.06], [12.85, 0.68, 3.32], [6.61, 5.39, 13.28], [0.43, 13.13, 5.65], [0.76, 7.85, 2.11], [8.54, 9.48, 14.31], [2.39, 11.41, 2.44], [9.5, 3.26, 13.61], [13.04, 6.1, 5.15], [13.2, 9.98, 11.22], [4.35, 7.47, 7.64], [2.25, 8.95, 5.22], [7.79, 0.53, 10.61], [1.25, 6.01, 7.79], [8.38, 13.03, 1.57], [6.01, 1.48, 0.37], [10.45, 6.76, 12.84], [1.4, 4.83, 14.16], [8.96, 4.97, 10.33]], "Si": [[2.64, 10.22, 13.1], [13.86, 4.9, 6.87], [6.95, 1.55, 8.77], [8.07, 2.48, 0.82], [5.5, 9.36, 8.25], [1.19, 3.87, 1.85], [12.19, 11.45, 7.34], [13.46, 13.39, 7.51], [12.9, 3.98, 4.31], [11.2, 12.11, 5.26], [5.3, 1.71, 5.79], [6.5, 4.25, 8.06], [9.47, 0.66, 1.61], [5.74, 2.36, 2.48], [4.47, 8.6, 5.65], [4.51, 8.42, 2.28], [10.24, 12.47, 0.31], [0.43, 7.1, 9.63], [1.99, 6.89, 0.46], [10.62, 1.03, 3.67], [10.19, 7.99, 0.36], [13.27, 8.83, 9.16], [13.55, 3.93, 10.06], [10.47, 10.52, 3.72], [7.1, 6.09, 9.54], [5.68, 6.4, 11.44], [2.42, 9.2, 2.98], [11.48, 11.02, 1.69], [13.79, 1.12, 9.44], [8.86, 12.95, 10.32], [11.11, 10.89, 11.08], [9.52, 7.78, 4.09], [2.39, 7.62, 10.93], [3.44, 2.53, 3.16], [10.6, 10.53, 8.82], [3.72, 11.03, 0.62], [3.85, 9.47, 11.22], [8.77, 5.21, 12.61], [13.07, 12.98, 4.17], [9.63, 11.0, 12.96]], "Te": [[10.44, 3.45, 4.37], [12.53, 2.1, 11.43], [3.87, 13.15, 13.66], [7.7, 8.52, 9.12], [9.64, 14.04, 5.56], [1.3, 12.32, 12.87], [8.71, 6.31, 5.81], [10.98, 8.04, 8.43]]}}, "density": {"method": "The volume that VASP's r²SCAN+rVV10 gave after the learned potential's quench.", "known_error": "It was about 4% under the measured density in 32 chalcogenide glasses and films.", "g_per_cm3": 3.47}, "thermal_conductivity": {"method": "Calculated by the harmonic theory of Allen and Feldman, in r²SCAN+rVV10 without spin, by our plane-wave PAW DFT code. That relaxed the cell's atoms again at its volume, to 0.003 eV/Å, and found its force constants by perturbation theory, at 300 eV and Γ. They were interpolated to 4×4×4 wavevectors, with the long-ranged forces of the Born charges. A mode's diffusivity sums its couplings to the others by the heat flux, and we gave that sum's delta function a Gaussian's standard deviation of 0.53 meV, which is four spacings of the lower half of the modes. The modes have Bose–Einstein statistics, and the structure is frozen at every temperature. Anharmonicity, the long free paths of sound waves, any electrons' heat and a film's interfaces are left out.", "known_error": "It usually reads low, and it failed its check on changes. For about 35 chalcogenide glasses and films at room temperature, it gave a median of about 0.75 of the measured value, and 0.6 to 1.15 for eight in ten. Most bulk selenides read about 0.7, as did Ge₂Sb₂Te₅, the best-measured film, while one laboratory's films and two Te-rich glasses mostly read high. It followed the changes among bulk Ge–Ga–Se glasses, but among like tellurides it did worse than assuming none. Other temperatures are unchecked, and many such glasses soften or crystallise below 600 K.", "at_300_k_w_per_m_k": 0.177, "along_x_y_and_z_at_300_k_w_per_m_k": [0.122, 0.172, 0.239], "by_temperature_w_per_m_k": {"100 K": 0.139, "150 K": 0.157, "200 K": 0.167, "250 K": 0.173, "300 K": 0.177, "400 K": 0.182, "500 K": 0.184, "600 K": 0.186}}, "dielectric_response": {"method": "Perturbation theory in r²SCAN+rVV10 by our DFT code, on one shifted k-point, with the ions' part from the harmonic modes at Γ. One soft mode can dominate that part in a cell.", "known_error": "These weren't checked against measurements, and defect levels in a quenched cell's gap can inflate them. In 99 chalcogenide cells the electronic constant was a median 6% above that of a method in VASP, and the static one 9%.", "electronic_dielectric_constant": 5.76, "static_dielectric_constant": 7.4, "mean_born_charges_e": {"Se": -1.23, "Si": 1.73, "Te": -0.65}}, "run_times": ["r²SCAN+rVV10 relaxation, perturbation theory with a field and Allen–Feldman sums in our DFT code (100 atoms): 908 s on 16 vCPUs (AMD EPYC)."]}